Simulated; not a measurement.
{"film": "amorphous In–Zn oxide (In:Zn = 1:3)", "defect": "one added H", "series": "Added H atoms in amorphous In–Zn oxide (In:Zn = 1:3), from site to site", "method": "Plane-wave PAW DFT in our DFT code, at the one k-point (¼, ¼, ¼) and at the film's own fixed lattice. r²SCAN found the structures, with the middle of a smooth cutoff at 330 eV in the searches and then at 540 eV. HSE06, DD-PBE0 and HISS are single points at those structures, at 510 eV. DD-PBE0 has 1/ε∞ = 0.252 of exact exchange, by the film's calculated ε∞, and HISS is a double range-separated hybrid. An even number of electrons was relaxed without spin, and then tested for a lower magnetic state in r²SCAN, but in the hybrids only at saddles with a narrow gap. \"HSE06, relaxed\" is no single point, but has each structure converged again in HSE06. At each charge DFT relaxed starting structures about the site, and for a full shell that stayed there a learned potential proposed more. The lowest form at the site was taken, which needn't be the lowest in the cell. Where hops were searched, it then settled, step by step, into any lower minimum that it reaches with its electrons kept, either over less than 0.2 eV or, if that minimum is no hop away, by a way no higher than its lowest hop. Values are for the settled form unless they say otherwise. H was searched throughout one sphere, of radius 3.5 Å about an O, so its forms lie at different places. At +1 it's a hydroxyl. At −1 it was searched as H⁻ on metal, and separately as a hydroxyl beside two electrons that metals trap within 4.2 Å of the H, and a level takes the lower of those in each method unless it says otherwise. That second search mostly began by drawing two metals together as the O between them made way. It had no learned potential, hops or settling, so how fast its form arises is unknown, and charge 0 wasn't started from it. A formation energy has the Fermi level at the conduction edge, counts O from ½O₂ and H from ½H₂ at rest, and has Kumagai and Oba's correction for a charge's images. A level (q/q′) is the Fermi level at which those charges tie. Levels are counted from the same method's conduction edge in the perfect cell, with its atoms at rest, so a negative one is in the gap and a positive one in the band. That edge is at Γ, from a 2×2×2 mesh. Electrons that spread over more than a quarter of the atoms are the band's, and give no value. Atoms' shares and charges, lengths and harmonic wavenumbers are r²SCAN's. A free energy adds the ideal gas and three modes for each atom that comes or goes, and no other change in the film's vibrations or edges. To see whether the glass itself had relaxed, each full shell's form was undone, with any missing O put back in the best of up to 25 holes. A form one hop away wasn't, and may include such a gain. It's the end of one of the lowest few hops, and others may end lower. In, Ga and Zn count as bonded to O within 2.65, 2.35 and 2.5 Å, and to H within 2.45, 2.2 and 2.25. A bond to O is broken or made if it passes that by 0.15 Å on both sides. Coordinates are in Å from the O, the vacant site, the H or the middle of two H.", "film's_making": "The film is modelled by 7 cubic, periodic and stoichiometric cells of 153 atoms, with no surface and no hydrogen of their own. A learned potential cooled each from a melt, at 30 K/ps from 1,900 to 700 K, at no pressure. Most compositions were cooled more slowly, but those like this one then tend to crystallise. 3 more of this film's cells were dropped for beginning to crystallise. r²SCAN relaxed the cells to zero pressure, though a cube keeps a shear stress of about 1 GPa, and aged them: it put a vacancy (neutral, and +2) or a proton at each O, or a hydride beside each metal atom, relaxed, undid that and relaxed again, and kept any form that was over 0.04 eV lower with no O–O or metal–metal bond. A wider search can still find lower ones. A sputtered or ALD film isn't made so, and its structure may differ.", "known_errors": "At 34 sites r²SCAN's search was repeated with twice the effort and another seed. Of their 60 forms, 49 kept their energy within 0.05 eV. Seven came out lower, by up to 0.4 eV (about 30% of r²SCAN's gap), and four higher, by up to 0.75. Forms in five compositions were relaxed again in cells eight times as large, in r²SCAN at the lower cutoff and with no new search. Some bare vacancies then gave their electrons to the band, and fell by 0.4 to 1.5 eV (30% of r²SCAN's gap or more), so the small cell can hold forms that a film wouldn't. They were all three neutral ones whose filled level lay within 0.3 eV of the conduction edge, three of 13 from there to 0.7, and seven of nine at +1 within 0.6, but none of 13 deeper forms. With electrons kept at the defect, 39 levels moved by 0.05 eV (root mean square; 4% of that gap), and 81 formation energies by 0.06, but 20 others, in which more than five atoms move over 0.5 Å, by 0.18 (15%). At the same structures, 16 r²SCAN levels differed in VASP by 0.04 eV, and 40 formation energies by 0.07 (root mean squares; 3 and 5% of the gap). From each method's conduction edge, 29 levels lay on average 0.57 eV higher in r²SCAN than in the RPA with G₀W₀'s edge, and 0.40 higher in HSE06 (19 and 14% of G₀W₀'s gap). DD-PBE0's and HISS's differed from the RPA's by 2 and 5% of it (root mean squares), though their gaps are 17% wider. Those tests were made before the hydroxyl was searched at −1. With about twice the starts its energy stayed within 0.05 eV at 17 of 24 sites, fell at six, by up to 0.3 eV (about 25% of r²SCAN's gap), and rose at one, by 0.4. A site then also starts from the whole cell's other minima, which lowered about one in eight, by a median of 0.3 eV and up to 1.2. Others may be missed by as much. In cells eight times as large, 20 forms with two electrons trapped beside one H were relaxed again too. Five of the nine whose filled level lay over r²SCAN's conduction edge or within 0.3 eV of it gave them to the band, but none of 11 deeper ones. With their electrons kept, their levels moved by 0.05 eV (root mean square; 3% of r²SCAN's gap). With the hydroxyl, 13 r²SCAN levels differed in VASP by 0.02 eV (2% of the gap), and 11 lay on average 0.57 eV over the RPA's, HSE06's 0.36 over, DD-PBE0's 0.04 under and HISS's 0.06 over (19, 12, 1 and 2% of G₀W₀'s gap). The correction for images puts its whole charge at the H, which by a model of two point charges lowers its level by about 0.02 eV.", "lab_check": "We found no measured thermodynamic level or formation energy of this defect in an amorphous film, so those and their trends with composition are unchecked. r²SCAN and HSE06 make H a shallow donor in crystalline ZnO, In₂O₃ and β-Ga₂O₃, as H or muonium is observed to be, while DD-PBE0 and HISS put its (+1/−1) level 0.3 eV under β-Ga₂O₃'s conduction edge. In dense amorphous InGaZnO₄ each method makes the lowest H⁺ stabler than the lowest H⁻ up to the conduction edge, in all eight cells, and in HSE06 no neutral atom was stable at any of 58 sites, as measured carriers and muons imply. A hydroxyl beside two trapped electrons, which was searched after that check, is stabler than the cell's lowest H⁺ at the edge in one of them in DD-PBE0 and HISS, and in none in r²SCAN or HSE06. With no bar set, H⁻'s filled level there (at the 50 or so sites where it stood out from the valence band) was on average 27% shallower in HSE06 than a measured state that grows with H but may be OH's, and 3 to 6% deeper in HISS and DD-PBE0. Five of hydrogen's harmonic wavenumbers in crystalline ZnO and In₂O₃ were 5.3% from measured ones in r²SCAN (root mean square, with the stretches' anharmonicity taken out), which just misses our bar of 5%. HSE06's gap of amorphous InGaZnO₄ is 21% under measured ones, and DD-PBE0's and HISS's are 8 to 9% over.", "cell": {"atoms": "In18 Zn54 O81", "side_Å": 12.27, "film's_density_g/cm³": 6.03}, "site": "cell 2, site 130, an O that was chosen at random, apart from its cell's others", "cell's_gap_eV": {"r²SCAN": 0.87, "HSE06": 1.97, "DD-PBE0": 2.68, "HISS": 2.86, "HSE06, relaxed": 2.02}, "calculated_static_permittivity_in_the_correction": 13.3, "charges": [{"charge": "+1", "starting_structures": "58, of which 15 went to another place or bonding", "hydrogen_is": "a hydroxyl", "hydrogen": [{"nearest_O_Å": 0.964, "next_O_Å": 2.59, "between_those_O_Å": 3.46, "nearest_O's_metals": "Zn at 2.05 Å (4 O), Zn at 2.18 Å (5 O), In at 2.39 Å (6 O)", "Bader_charge_e": 0.54}], "from_the_chosen_site_Å": 3.07, "film's_change": {"furthest_move": "Zn by 1.16 Å", "move_over_0.5_Å": "2 Zn", "bonds_broken": "2 Zn–O", "bonds_made": "1 Zn–O"}, "atoms_within_3.5_Å_xyz": "H 0.00 0.00 0.00; O -0.28 0.87 0.31; Zn 0.80 -1.95 -1.32; Zn 0.94 2.37 -0.38; O 0.34 -2.53 0.43; Zn -2.37 1.26 -0.16; O 0.88 -0.57 -2.61; In -0.67 0.75 2.67; Zn 1.65 -1.68 1.79; O -2.23 0.63 -2.02; O 1.37 0.04 2.81; O -1.35 -1.33 2.57; In -0.51 0.87 -3.12; O -3.05 -1.46 -0.02; O -2.26 1.86 1.83; O 0.65 2.53 -2.32; Zn -2.56 -1.38 -1.94; In -1.77 -2.81 1.08", "H's_wavenumbers_cm⁻¹": [3755, 672, 565], "formation_energy_eV": {"HSE06, relaxed": -0.8}, "of_which_the_images'_correction_in_r²SCAN_eV": 0.1, "to_add_for_a_free_energy_eV": {"for its H, against 0.05 bar of H₂": {"100 °C": 0.42}}}, {"charge": "0", "searched_without": "any start from the hydroxyl beside trapped electrons, which with one electron may be a form too, and the lowest", "starting_structures": "2, of which 1 trapped their charge elsewhere in the film and 1 gave electrons to the conduction band", "no_form": "r²SCAN found none here, and the hybrids weren't tried."}, {"charge": "−1", "searched_as": "H⁻ on metal", "starting_structures": "45, of which 4 went to another place or bonding and 11 gave electrons to the conduction band", "hydrogen_is": "H on metal", "hydrogen": [{"nearest_O_Å": 2.49, "its_metals": "Zn at 1.62 Å (3 O), Zn at 1.76 Å (3 O), In at 2.20 Å (5 O)", "Bader_charge_e": -0.47}], "from_the_chosen_site_Å": 1.52, "film's_change": {"furthest_move": "O by 1.13 Å", "move_over_0.5_Å": "1 O", "bonds_broken": "1 In–O and 2 Zn–O", "bonds_made": "1 In–O"}, "atoms_within_3.5_Å_xyz": "H 0.00 0.00 0.00; Zn -1.26 -0.98 -0.23; Zn 1.51 -0.29 0.85; In 0.76 1.46 -1.45; O 2.31 0.16 -0.91; O -0.96 2.26 -0.59; O 1.03 1.36 1.87; Zn -0.94 1.99 1.44; O -1.84 -1.01 1.67; O 0.04 -0.35 -2.74; O -0.41 -2.67 -0.87; O -2.81 -0.39 -1.33; O 1.65 -1.81 2.06; Zn -2.65 1.63 -1.32", "H's_wavenumbers_cm⁻¹": [1718, 945, 702], "highest_filled_Kohn–Sham_level_with_over_8%_on_H,_where_near_or_over_the_valence_edge_eV": {"HSE06": -1.8, "DD-PBE0": -2.5, "HISS": -2.65, "HSE06, relaxed": -1.84}, "formation_energy_eV": {"r²SCAN": 1.2, "HSE06": 1.04, "DD-PBE0": 0.72, "HISS": 0.56, "HSE06, relaxed": 1.01}, "of_which_the_images'_correction_in_r²SCAN_eV": 0.1, "to_add_for_a_free_energy_eV": {"for its H, against 0.05 bar of H₂": {"100 °C": 0.32, "250 °C": 0.45}}}, {"charge": "−1", "searched_as": "a hydroxyl beside two trapped electrons", "starting_structures": "98, of which 74 gave electrons to the conduction band, 2 trapped their charge elsewhere in the film and 2 went to another place or bonding", "hydrogen_is": "a hydroxyl", "hydrogen": [{"nearest_O_Å": 0.973, "next_O_Å": 2.82, "between_those_O_Å": 3.21, "nearest_O's_metals": "Zn at 1.94 Å (4 O), Zn at 2.07 Å (4 O), In at 2.38 Å (6 O)"}], "trapped_electrons": {"of_the_highest_filled_level": "In with 3 O has 19% (and gains 0.77 e), Zn with 3 O has 11% (and gains 0.25 e)", "closest_of_those_metals": "In–Zn at 2.59 Å, against 2.94 in the perfect film"}, "from_the_chosen_site_Å": 3.36, "film's_change": {"furthest_move": "O by 1.72 Å", "move_over_0.5_Å": "1 O and 1 Zn", "bonds_broken": "1 In–O and 2 Zn–O", "bonds_made": "1 In–O and 2 Zn–O"}, "atoms_within_3.5_Å_xyz": "H 0.00 0.00 0.00; O -0.22 0.61 0.72; In 0.12 -2.40 0.13; Zn -1.86 1.59 0.37; Zn 1.52 1.57 1.33; Zn -2.04 -1.55 -1.01; O -0.17 1.56 -2.35; Zn -0.11 -0.39 -2.91; O 2.04 2.12 -0.49; In -0.65 -0.17 2.93; O 1.56 0.10 2.69; O 1.74 -0.84 -2.53; O -0.52 -2.28 2.18; Zn 2.34 0.96 -2.07; O 2.22 -2.50 0.55; O -2.25 1.21 2.23; O -2.10 -0.63 -2.69; Zn 2.84 -1.10 1.72", "H's_wavenumbers_cm⁻¹": [3504, 822, 587], "trapped_electrons'_Kohn–Sham_level_eV": {"r²SCAN": -0.02, "HSE06": -0.58, "DD-PBE0": -1.24, "HISS": -1.06, "HSE06, relaxed": -0.67}, "formation_energy_eV": {"r²SCAN": 0.76, "HSE06": 0.5, "DD-PBE0": 0.19, "HISS": 0.08, "HSE06, relaxed": 0.47}, "of_which_the_images'_correction_in_r²SCAN_eV": 0.09, "to_add_for_a_free_energy_eV": {"for its H, against 0.05 bar of H₂": {"100 °C": 0.42}}, "relaxed_at_+1,_in_r²SCAN_at_the_lower_cutoff": {"over_the_form_given_at_+1_eV": 0.05, "film's_furthest_atom_from_its_first_place_Å": 0.75}}], "level_(+1/−1)_from_the_conduction_edge_eV": {"r²SCAN": 0.87, "HSE06": 0.67, "DD-PBE0": 0.36, "HISS": 0.34, "HSE06, relaxed": 0.63}, "that_level_with_each_form_at_−1_eV": {"searched as H⁻ on metal": {"r²SCAN": 1.08, "HSE06": 0.94, "DD-PBE0": 0.62, "HISS": 0.57, "HSE06, relaxed": 0.91}, "searched as a hydroxyl beside two trapped electrons": {"r²SCAN": 0.87, "HSE06": 0.67, "DD-PBE0": 0.36, "HISS": 0.34, "HSE06, relaxed": 0.63}}, "stable_charge_at_the_conduction_edge,_before_any_hop": {"r²SCAN": "+1", "HSE06": "+1", "DD-PBE0": "+1", "HISS": "+1", "HSE06, relaxed": "+1"}, "those_methods_agree_on_it": true, "notes": ["At charge +1, the film doesn't go back once the defect is undone, but in r²SCAN stays 0.11 eV over where it began.", "In the first form at −1, the film doesn't go back once the defect is undone, but in r²SCAN stays 0.36 eV over where it began.", "In the second form at −1, in r²SCAN, the highest filled level lies over the conduction edge or within 0.3 eV of it, so in a larger cell the band may take its electrons.", "In the second form at −1, the film doesn't go back once the defect is undone, but in r²SCAN stays 0.28 eV over where it began."], "note_on_the_runs": "A run of rough relaxations has up to four, with the time of all and the steps of the longest.", "run_times": ["rough r²SCAN relaxations of a search, in our DFT code, 31 runs (153 to 154 atoms): 42 to 389 s each on 8 vCPUs (AMD EPYC, Intel Xeon).", "relaxations with a learned potential, and not DFT, 2 runs (154 atoms): 5 to 7 s each on one shared H100.", "rough r²SCAN relaxations of a search, in our DFT code, 30 runs (153 to 154 atoms): 68 to 1,119 s each on 4 vCPUs (AMD EPYC, Intel Xeon).", "r²SCAN relaxation and single point, in our DFT code, 6 runs (153 to 154 atoms): 122 to 293 s each on 8 vCPUs (AMD EPYC, Intel Xeon).", "single points in HSE06, DD-PBE0, HISS, with the search for lower states, in our DFT code (154 atoms): 50 s on one H100.", "HSE06 relaxation and single point, in our DFT code (154 atoms): 20 s on one H100.", "r²SCAN force constants by finite differences, in our DFT code, 3 runs (154 atoms): 190 to 276 s each on 8 vCPUs (AMD EPYC).", "single points in HSE06, DD-PBE0, HISS, with the search for lower states, in our DFT code, 2 runs (153 to 154 atoms): 33 to 42 s each on one H200.", "HSE06 relaxation and single point, in our DFT code, 2 runs (153 to 154 atoms): 18 to 19 s each on one H200.", "the molecule H₂ in each method, in our DFT code (2 atoms): 55 s on one H200.", "single points in HSE06, DD-PBE0, HISS, with the search for lower states, in our DFT code (154 atoms): 803 s on 16 vCPUs (AMD EPYC).", "HSE06 relaxation and single point, in our DFT code (154 atoms): 483 s on 16 vCPUs (AMD EPYC).", "r²SCAN relaxation and single point, in our DFT code (153 atoms): 11 s on one H200.", "single points in r²SCAN, HSE06, DD-PBE0, HISS, with the search for lower states, in our DFT code (153 atoms): 89 s on one H200.", "single points in HSE06, with the search for lower states, in our DFT code (153 atoms): 28 s on one H200."]}